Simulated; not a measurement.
{"property": "migration barrier of a dopant or an impurity", "host": "InP", "host_structure": "zinc-blende", "guest": "Hf", "defect": "interstitial Hf", "charge": 4, "unpaired_electrons": 0, "choice_of_charge": "A rough first look in r²SCAN tried the charges +4, +3, +2, +1 and 0. This one was taken as the lowest of those over part of the gap. It needn't be the stable one at a given Fermi level.", "definition": "The highest point of the lowest path that was found on which the guest can travel without end in at least one direction, counted from the defect's lowest form (a form is a relaxed local minimum), at a fixed charge and spin. As for diffusion in equilibrium, the path needn't pass through that form, though a guest that starts there has to get out of it first. The guest may take a host atom's site while that atom stays beside it (within 3.3 Å for the lowest form, unless the path has a lower one, and about 4.7 Å on the way, or 0.3 Å more in the larger cell). It leaves out the energy to form the defect, and any trapping at others.", "method": "Plane-wave PAW DFT in our DFT code, on the host's r²SCAN lattice, with the supercell fixed and all atoms free. Forms were relaxed from many starts and joined by climbing-image elastic bands, in r²SCAN at 420 eV, in 64 sites with 2×2×2 k-points. The search then went on from its low forms and hops in 216 sites with one mean-value k-point. In all it took 55 relaxations and 31 bands in r²SCAN. r²SCAN's barrier is from single points on the deciding structures, at 520 eV with 2×2×2 k-points. HSE06's adds to each of those the change from r²SCAN to HSE06 in the 64-site cell, where both relaxed the forms and the bands. HSE06 had no search of its own. The barrier has no spin polarisation. Single points at 420 eV, with the searches' k-points, then tested the lowest form and the highest saddle against r²SCAN's triplet and, if that lay under 2.5 eV above, against a start with opposite spins. Warnings about magnetism can come from those. A charged cell has a uniform background, and no correction, which would nearly cancel in a barrier. There is no zero-point, thermal, spin–orbit or added dispersion term.", "known_errors": "Against measured barriers of interstitials, r²SCAN missed 13 in covalent semiconductors, mostly silicon, by 0.11 eV on average (at worst 0.75 too low); 5 of H, Li and He in TiO₂, SnO₂ and In₂O₃ by 0.42 eV on average (at worst 1.15 too low); and 10 loosely measured ones, most in nitrides, by 0.43 eV on average (at worst 1.15 too low). HSE06 did about as well. None was of a halogen or in HfO₂, ZrO₂ or Al₂O₃, and a measured barrier can include trapping or be along a harder direction. The search can miss a lower form or path. A second one, with other random starts and twice the effort, moved 3 of 97 barriers by over 0.1 eV. VASP, on the same structures, came within 0.02 eV of 18 r²SCAN barriers of closed-shell defects in hosts with a gap, on average, and 0.11 at worst.", "migration_barrier_eV": {"r2SCAN": 2.47, "HSE06": 2.55}, "r2SCAN_barrier_is_for_travel": "in all three dimensions", "directions": {"about": "These are r²SCAN's as relaxed, and those by extent count from form A. Directions and planes are in the conventional cell, and stand for their equivalents, which together may span more dimensions than one path does. All but the lowest had a lighter search, and so are upper bounds.", "r2SCAN_barriers_by_extent_of_travel_eV": {"in all three dimensions": 2.44}}, "path": {"about": "Structures and energies here are r²SCAN's as relaxed, before the final single points, and energies count from form A. A letter stands for all of a form's copies by symmetry, and a hop may be taken either way. Up to five of the lowest forms are listed, with those on the path. Other atoms than those named may lie well off their sites.", "forms": {"A": {"r2SCAN_energy_eV": 0.0, "is": "Hf between the sites. Nearest to the guest are 4 P at 2.49 Å."}, "B": {"r2SCAN_energy_eV": 1.41, "is": "Hf between the sites. Nearest to the guest are 6 P at 2.76 to 2.83 Å and 4 In at 2.95 to 2.97 Å."}, "C": {"r2SCAN_energy_eV": 1.56, "is": "Hf on a site of In, with a displaced In atom 3.1 Å from it. Nearest to the guest are 4 P at 2.49 to 2.55 Å."}, "D": {"r2SCAN_energy_eV": 2.48, "is": "Hf 0.4 Å from a site of In, with a displaced In atom 2.9 Å from it. Nearest to the guest are 4 P at 2.47 to 2.54 Å and 1 In at 2.94 Å."}}, "hops": [{"hop": 1, "between": ["A", "B"], "largest_moves": "Hf by 2.5 Å", "r2SCAN_energies_along_it_eV": [0.0, 0.24, 1.58, 2.44, 1.94, 1.47, 1.41], "is_the_highest": true}], "a_sequence_of_hops_that_repeats": [1, 1], "at_the_highest_saddle": "Nearest to the guest are 3 P at 2.45 to 2.46 Å and 3 In at 2.95 Å."}, "r2SCAN_as_relaxed_by_sites_in_the_supercell_eV": {"64": 2.47, "216": 2.44, "64, for the larger cell's form and saddle": 2.47}, "structures": {"about": "The cells are the host's r²SCAN ones. The atoms are those within 4.5 Å of the guest, in Å from it, as r²SCAN relaxed them. The saddle needn't lie beside the lowest form.", "space_group": "F-43m (216)", "conventional_cell_ang": [[5.907, 0.0, 0.0], [0.0, 5.907, 0.0], [0.0, 0.0, 5.907]], "supercell_ang": [[0.0, -17.722, 0.0], [-17.722, 0.0, 0.0], [0.0, 0.0, -17.722]], "lowest_form": ["Hf 0.00 0.00 0.00", "P -1.44 -1.44 1.44", "P 1.44 -1.44 -1.44", "P 1.44 1.44 1.44", "P -1.44 1.44 -1.44", "In 0.00 0.00 -3.21", "In -3.21 0.00 0.00", "In 0.00 -3.21 0.00", "In 3.21 0.00 0.00", "In 0.00 3.21 0.00", "In 0.00 0.00 3.21"], "highest_saddle": ["Hf 0.00 0.00 0.00", "P -2.20 -0.77 0.77", "P 0.77 -0.77 -2.20", "P 0.77 2.20 0.77", "In -0.85 -2.70 -0.85", "In -0.85 0.85 2.70", "In 2.70 0.85 -0.85", "P -2.16 2.16 -2.16", "In 2.24 -2.24 2.24", "P 0.77 -3.74 0.77", "P 3.74 -0.77 0.77", "P 0.77 -0.77 3.74", "In -3.76 0.76 -0.76", "In -0.76 3.76 -0.76", "In -0.76 0.76 -3.76"]}, "warnings_in_any_run_including_those_set_aside": {"cutoff_below_recommended": "The cutoff of 420 eV is below the recommended 500 eV.", "changed_orbitals": "An atom's p, d or f electrons moved to other orbitals or atoms between two SCF runs.", "neb_electronic_states": "The barrier may be based on energies from two different electronic states.", "neb_end_point": "The last end point is at least 0.038 eV higher than another geometry on the same side of the energy maximum, so the barrier from this end point is underestimated.", "lost_moment": "An atom or the cell lost its initial magnetic moment."}, "run_times": ["a first look at one charge, with several r²SCAN relaxations side by side, in our DFT code (65 atoms): 818 s on 16 vCPUs (AMD EPYC).", "a stretch of the search, which is many r²SCAN relaxations and elastic bands, in our DFT code, 2 runs (65 atoms): 3,035 to 6,396 s each on 16 vCPUs (AMD EPYC).", "r²SCAN single point, in our DFT code, 2 runs (65 atoms): 52 to 94 s each on 16 vCPUs (AMD EPYC).", "a stretch of the search, which is many r²SCAN relaxations and elastic bands, in our DFT code (217 atoms): 2,044 s on 32 vCPUs (AMD EPYC).", "r²SCAN single point, at the higher cutoff and on the finer mesh, in our DFT code, 2 runs (217 atoms): 385 to 417 s each on 16 vCPUs (AMD EPYC).", "relaxations in r²SCAN and then in HSE06, in our DFT code (65 atoms): 240 s on 16 vCPUs (AMD EPYC).", "elastic bands in r²SCAN and then in HSE06, with their ends' relaxations, in our DFT code (65 atoms): 980 s on 16 vCPUs (AMD EPYC).", "HSE06 single point, in our DFT code (65 atoms): 199 s on 16 vCPUs (AMD EPYC).", "r²SCAN single points that test a closed shell against spin-polarised states, in our DFT code (217 atoms): 516 s on 32 vCPUs (AMD EPYC).", "r²SCAN and HSE06 single points that test a closed shell against spin-polarised states, in our DFT code, 2 runs (65 atoms): 1,258 to 1,330 s each on 16 vCPUs (AMD EPYC)."]}